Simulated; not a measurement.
{"formula": "Sr8IrPd2", "space_group": "C2/m", "property": "electric field gradients and quadrupole couplings", "method": {"name": "r²SCAN+rVV10", "program": "our DFT code", "known_error": "These runs use's own PAW data, which differ from the ground state's."}, "notes": ["The gradients are for atoms at rest. Vzz is the tensor's principal value of largest size. A coupling is the size of eQVzz/h, for the isotope's tabulated quadrupole moment Q (Stone, IAEA, INDC(NDS)-0833, 2021). A site's number counts its element's sites in the structure's order.", "Spin–orbit coupling is left out, which can move the gradients at and beside Ir. In our tests it moved some heavy elements' by next to nothing, and Bi's in Bi₂Se₃ by over half."], "caution": "Some of these results are doubtful; see the notes after them.", "structure": {"cell": {"a": 14.241, "b": 7.862, "c": 8.138, "beta": 90.14}, "sites": [["Sr", "4i", 0.1946, 0, 0.8846], ["Sr", "4i", 0.2875, 0, 0.3981], ["Sr", "8j", 0.0373, 0.2407, 0.2555], ["Ir", "2a", 0, 0, 0], ["Pd", "4i", 0.0963, 0, 0.5458]], "relaxed_in": "r²SCAN+rVV10", "starting_structure": "a calculated one from the Alexandria database"}, "values": {"sites": {"Sr1": {"Vzz_1e21_V_per_m2": 3.7, "asymmetry": 0.1, "isotope": "87Sr", "quadrupole_coupling_size_MHz": 27.3, "highest_NQR_line_MHz": 4.55}, "Sr2": {"Vzz_1e21_V_per_m2": -3.01, "asymmetry": 0.55, "isotope": "87Sr", "quadrupole_coupling_size_MHz": 22.2, "highest_NQR_line_MHz": 3.6}, "Sr3": {"Vzz_1e21_V_per_m2": 3.59, "asymmetry": 0.71, "isotope": "87Sr", "quadrupole_coupling_size_MHz": 26.5, "highest_NQR_line_MHz": 4.23}, "Ir": {"Vzz_1e21_V_per_m2": 3.92, "asymmetry": 0.85, "Vzz_axis": "along c", "isotope": "191Ir", "quadrupole_coupling_size_MHz": 77.4, "highest_NQR_line_MHz": 43.1}, "Pd": {"Vzz_1e21_V_per_m2": 5.66, "asymmetry": 0.54, "isotope": "105Pd", "quadrupole_coupling_size_MHz": 90.3, "highest_NQR_line_MHz": 25.8}}}, "ground_state": {"method": "r²SCAN+rVV10", "program": "our DFT code", "energy_above_hull_meV_per_atom": 95, "magnetic_order": "none", "kind_of_order_is_decided_in_this_method": false}, "notes_on_the_results": {"notes": ["By Löwdin's projections in our DFT code, Ir's d orbitals hold 8.38 electrons, and dxy + dx²−y² − (dxz + dyz)/2 − dz² is +0.03, with z along the axis of Vzz. These counts move charge from anions to cations, so they compare only between sites with like neighbours, and to about 0.03 electron. A positive imbalance makes Vzz more positive, but uneven p orbitals, which aren't counted, often outweigh it.", "The gradient at Pd is what is left of large parts that cancel. In our repeats of gradients over 0.3 × 10²¹ V/m² that passed our other checks, our DFT code's and VASP's sizes differed by over a quarter at 3 of 36 sites of Pd.", "The gradient at Ir is less sure than the known error says.", "At Sr1, Sr2, Sr3 and Pd, a coarser mesh of k-points may change the gradient by up to a quarter, or by 0.04 × 10²¹ V/m² where it is small.", "Where the asymmetry is near 1, Vzz's sign and axis say little."]}, "run_times": {"this_property": ["Our DFT code, r²SCAN+rVV10 single point with electric field gradients (11 atoms, 448 k-points): 2.6 min on 4 vCPUs (Intel Xeon).", "Our DFT code, r²SCAN+rVV10 single point with electric field gradients on a coarser k-mesh as a check (11 atoms, 200 k-points): 50 s on 4 vCPUs (Intel Xeon).", "Our DFT code, r²SCAN+rVV10 single point (11 atoms, 200 k-points): 30 s on 16 vCPUs (Intel Xeon).", "Together these used 22 vCPU-minutes."]}}